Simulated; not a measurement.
{"formula": "Ti2Ni3Zn", "space_group": "P4/mmm", "property": "optical response and colour of a metal", "method": {"name": "r²SCAN", "program": "dft", "known_error": "In our tests on 21 metals, its reflectance near 633 nm missed the measured one by 4 percentage points in the median, but by 19 to 28 in copper, TiN and AuAl₂, and in an earlier test by 38 in VN."}, "notes": ["The spectrum is that of independent particles, without local fields or spin–orbit coupling. The free electrons' damping isn't calculated, but taken as 0.1 eV. The transitions between bands are smeared by 0.1 eV, and their lifetimes, which would smooth peaks and dips, are left out.", "A reflectance is a flat surface's at normal incidence, and the colour is that of its mirror reflection in daylight. They and ε are means over polarisations. The film is free-standing and has that mean ε, and the sunlight is AM1.5G. The sphere is far smaller than the wavelength, and a value for a range is a mean over photon energy. The dip is the lowest clear local minimum from 390 to 750 nm, and its place is only rough.", "These are the figures of the magnetic order that is given, and can change much with that order. The plasma energy and colour can be far off if the moments are false.", "The lowest plasmon is taken as the first energy at which ε₁ rises through zero with an ε₂ under 2, or under 5 if that zero is sharp. The strongest peak of energy loss can lie far higher. Over 8 eV ε₁ often grazes zero, so the plasmon can be many eV wide, and another zero could have counted. Its energy hasn't been tested against measurement."], "caution": "The crystal's structure or ground state is in some doubt; see the notes after the results.", "structure": {"cell": {"a": 2.989, "c": 8.606}, "sites": [["Ti", "2g", 0, 0, 0.1748], ["Ni", "1c", 0.5, 0.5, 0], ["Ni", "2h", 0.5, 0.5, 0.3367], ["Zn", "1b", 0, 0, 0.5]], "relaxed_in": "r²SCAN", "starting_structure": "a calculated one from the Alexandria database"}, "values": {"unscreened_plasma_energy_of_free_electrons_eV": 3.86, "least_unscreened_plasma_energy_over_polarisations_eV": 3.6, "polarisation_of_plasmon_and_onset": "none, as they are those of the mean ε", "lowest_plasmon_eV": 14.53, "interband_onset_eV": null, "reflectance_percent": {"450 nm": 50, "550 nm": 46, "633 nm": 42, "650 nm": 43}, "permittivity_at_633_nm": {"ε1": 5.5, "ε2": 14}, "dip_in_reflectance": {"wavelength_nm": 630, "reflectance_percent": 42}, "interband_ε2": {"0.5 eV": 88, "0.75 eV": 49, "1 eV": 26, "1.25 eV": 19, "1.5 eV": 19, "2 eV": 14, "3 eV": 21, "5 eV": 8.7}, "colour_CIELAB": {"L*": 73, "a*": -1, "b*": -4, "C*": 4}, "sunlight_absorbed_by_an_opaque_piece_percent": 44, "daylight_through_a_10_nm_film_percent": 27, "width_of_hyperbolic_range_eV": 0.0, "absorption_of_a_small_sphere_in_water_um2_per_um3": {"400 to 700 nm": 11, "700 to 1350 nm": 6.9}, "mean_interband_ε2_from_800_to_2500_nm": 35}, "ground_state": {"method": "r²SCAN", "program": "dft", "energy_above_hull_meV_per_atom": 70, "magnetic_order": "antiferromagnetic", "kind_of_order_is_decided_in_this_method": false}, "notes_on_the_results": {"notes": ["The free electrons' plasma energy is 3.86 eV (4.0 across c and 3.6 along c). The mean ε₁ first rises through zero at 1.71 eV, but with an ε₂ of 16 that is too damped to count as a plasmon. The lowest zero that is sharp, or has little loss, is the plasmon at 14.53 eV.", "Up to 8 eV, the mean ε₂ of the transitions between bands has a local peak of 21 at 3.0 eV. It is already over 1 at 0.3 eV, the lowest energy that is looked at, so no onset is given. A clear window, in which it stays under 1 just above the plasmon, is looked for only where the plasmon lies under 5 eV.", "Between 0.5 and 5 eV, a small sphere of it in water absorbs with its most prominent peak at 1.82 eV, where its cross-section for each volume is 12 μm² per μm³ and ε is 1.7 + 13i for the polarisation that absorbs most. By 5 eV that cross-section has risen further, to 58. The sphere's plasmon needs ε₁ near −3.5 and a small ε₂.", "From 1.28 eV to 1.74 eV, ε₁ is negative for one polarisation and positive for another, and that is the widest of several such stretches. But to count as hyperbolic it has to be larger in size than ε₂ in both, and no such range is 0.05 eV wide. Within that stretch it comes nearest at 1.48 eV, where ε is 1.6 + 21i across c and −6.0 + 16i along c.", "The remaining notes are on the crystal's structure and ground state.", "Another structure of this formula, one from Alexandria in space group P-3m1, lies 42 meV per atom below the crystal.", "The magnetic order is undecided, since the lowest states are too close to rank with confidence. Only some starts reach its moments, and DFT often gives such a metal moments that the real one lacks, so this one's may not be real."]}, "run_times": {"this_property": ["r²SCAN single point with independent-particle optics (12 atoms, 576 k-points, 192 bands, k·p interpolation between the k-points, spin-polarised): 86 s on 16 vCPUs (AMD EPYC)."]}}